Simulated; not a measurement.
{"formula": "K2AgBr3", "space_group": "Pnma", "property": "Bader charges", "method": {"name": "r²SCAN+rVV10, with Bader's analysis of the density", "program": "our DFT code", "known_error": "In our tests on over 100 crystals, our DFT code's and VASP's mean charges of an element differed by 0.01 e in the median, and by about 0.3 e at most, in perchlorates, where our DFT code's match a calculation with all the electrons."}, "notes": ["Sites are numbered by element in the order of the structure's list, and are given only where an element's atoms differ by 0.05 e or more.", "A Bader charge is not an oxidation state: in a salt it's usually smaller, and in an alloy it also counts how the atoms share the space.", "Our own script averages the atoms' charges, and gives any maximum of the density on a bond between two like atoms of a non-metal or metalloid to those atoms.", "The remaining notes are on the crystal's structure and ground state.", "r²SCAN+rVV10 puts Cu's and Ag's filled d levels too high, so such a compound's gap is typically 1 to 2 eV too narrow, and can close."], "values": {"mean_charges_e": {"K": 0.85, "Ag": 0.43, "Br": -0.71}, "charges_of_unlike_sites_e": {"Br1": -0.65, "Br2": -0.73, "Br3": -0.74}, "mean_basin_volumes_Å3": {"K": 21.4, "Ag": 23.3, "Br": 39.1}}, "structure": {"cell": {"a": 9.215, "b": 4.49, "c": 17.975}, "sites": [["K", "4c", 0.0694, 0.25, 0.2132], ["K", "4c", 0.2431, 0.25, 0.9624], ["Ag", "4c", 0.1213, 0.25, 0.6351], ["Br", "4c", 0.0177, 0.25, 0.4048], ["Br", "4c", 0.198, 0.25, 0.7792], ["Br", "4c", 0.387, 0.25, 0.5731]], "relaxed_in": "r²SCAN+rVV10", "starting_structure": "a calculated one from the Alexandria database"}, "ground_state": {"method": "r²SCAN+rVV10", "program": "our DFT code", "energy_above_hull_meV_per_atom": 4, "magnetic_order": "none"}, "run_times": {"this_property": ["Our DFT code, r²SCAN+rVV10 single point with Bader charges (24 atoms, 56 k-points): 36 s on 16 vCPUs (Intel Xeon)."]}}